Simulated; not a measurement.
{"formula": "C13H19NO6", "space_group": "P2_1", "property": "orbital make-up of the electronic states", "method": {"name": "r²SCAN+rVV10, with Löwdin's projections of the states", "program": "our DFT code", "known_error": "In our tests on 61 crystals, our DFT code and VASP agreed within 0.05 eV on a centre and 1 point on a share nine times in ten, but another choice of orbitals often changes a share by 10 to 60% of itself, and typically moves a centre by 0.1 eV, or by 0.3 for an early metal's d and 0.7 for a metal's p."}, "notes": ["Our DFT code projects the states on free atoms' orbitals, made orthogonal by Löwdin's method, and our own script averages over energy, so counts and shares are approximate.", "A shell's centre is the mean energy of the middle 80% of its filled states, over all its element's atoms, and its marks are the means around their 10% and 90% points. Its count includes its share of the bonds, so a formally empty shell has one too.", "Energies are from the valence-band top, and states are counted down to −12 eV. A shell may have gaps between its marks, so its centre is a mean and needn't be a level. Weight in a distant band can pull a mark far out, and the centre too.", "The shares of the highest filled and the lowest empty state are means over any states that are degenerate with them. Those within 0.3 eV can differ, since a flatter band nearby can outweigh that state.", "The rest of the states lies in shells that aren't named, such as most elements' outer s, or in no orbital, as between the atoms.", "The remaining notes are on the crystal's structure and ground state.", "In a crystal of molecules, the gap in r²SCAN+rVV10 was typically 35 to 45% narrower than by G₀W₀ in our tests."], "caution": "Some of these results are doubtful; see the notes after them.", "values": {"filled_shells": {"C 2p": {"electrons_per_atom": 2.7, "centre_eV": -4.66, "lower_mark_eV": -8.5, "upper_mark_eV": -1.3}, "H 1s": {"electrons_per_atom": 0.7, "centre_eV": -4.82, "lower_mark_eV": -9.2, "upper_mark_eV": -1.9}, "O 2p": {"electrons_per_atom": 4.5, "centre_eV": -3.35, "lower_mark_eV": -7.3, "upper_mark_eV": -0.5}, "N 2p": {"electrons_per_atom": 3.3, "centre_eV": -4.48, "lower_mark_eV": -10.0, "upper_mark_eV": -0.3}}, "shares_within_0.3_eV_of_the_valence_band_top_percent": {"C 2p": 46, "O 2p": 34, "N 2p": 14, "H 1s": 4, "the rest": 3}, "shares_within_0.3_eV_of_the_conduction_band_bottom_percent": {"C 2p": 55, "O 2p": 28, "H 1s": 4, "N 2p": 3, "the rest": 10}, "shares_of_the_highest_filled_state_percent": {"C 2p": 73, "O 2p": 22, "H 1s": 3, "N 2p": 1, "the rest": 1}, "shares_of_the_lowest_empty_state_percent": {"C 2p": 55, "O 2p": 26, "H 1s": 4, "N 2p": 3, "the rest": 11}}, "structure": {"cell": {"a": 8.531, "b": 7.442, "c": 11.559, "beta": 110.43}, "sites": [["C", "2a", 0.0016, 0, 0.3123], ["C", "2a", 0.0289, 0.8046, 0.7953], ["C", "2a", 0.0939, 0.2033, 0.641], ["C", "2a", 0.1099, 0.2662, 0.1574], ["C", "2a", 0.1149, 0.6316, 0.7788], ["C", "2a", 0.1139, 0.319, 0.0485], ["C", "2a", 0.2538, 0.6582, 0.7229], ["C", "2a", 0.281, 0.4594, 0.6859], ["C", "2a", 0.3237, 0.4645, 0.5678], ["C", "2a", 0.3318, 0.7188, 0.123], ["C", "2a", 0.41, 0.7489, 0.809], ["C", "2a", 0.4069, 0.3562, 0.7939], ["C", "2a", 0.481, 0.0504, 0.5217], ["H", "2a", 0.0134, 0.4004, 0.9869], ["H", "2a", 0.0222, 0.3698, 0.2947], ["H", "2a", 0.0328, 0.6554, 0.3724], ["H", "2a", 0.0784, 0.0702, 0.3961], ["H", "2a", 0.0819, 0.9238, 0.2745], ["H", "2a", 0.1195, 0.8961, 0.8583], ["H", "2a", 0.171, 0.5635, 0.8677], ["H", "2a", 0.19, 0.8793, 0.6221], ["H", "2a", 0.2171, 0.2869, 0.018], ["H", "2a", 0.2138, 0.1874, 0.2182], ["H", "2a", 0.2273, 0.6898, 0.1531], ["H", "2a", 0.2915, 0.7992, 0.039], ["H", "2a", 0.3601, 0.1159, 0.4913], ["H", "2a", 0.3791, 0.8861, 0.8269], ["H", "2a", 0.3885, 0.5944, 0.1071], ["H", "2a", 0.4278, 0.6295, 0.4066], ["H", "2a", 0.4608, 0.6799, 0.8976], ["H", "2a", 0.5056, 0.7559, 0.7664], ["H", "2a", 0.4725, 0.9159, 0.5564], ["O", "2a", 0.1889, 0.7482, 0.6082], ["O", "2a", 0.2076, 0.1021, 0.6383], ["O", "2a", 0.2318, 0.4095, 0.4692], ["O", "2a", 0.3761, 0.3154, 0.885], ["O", "2a", 0.4497, 0.8192, 0.222], ["O", "2a", 0.4711, 0.5403, 0.5862], ["N", "2a", 0.1168, 0.3791, 0.6612]], "relaxed_in": "r²SCAN+rVV10", "starting_structure": "a measured one from the Crystallography Open Database"}, "ground_state": {"method": "r²SCAN+rVV10", "program": "our DFT code", "energy_above_hull_meV_per_atom": 204, "magnetic_order": "none"}, "notes_on_the_results": {"notes": ["What a shell has below the lowest energy that is counted, as in the 2s bands of N, O and F, is left out, so its count can be short. That limit may run through a band here, so the marks and centres of N 2p may depend on it."]}, "run_times": {"this_property": ["Our DFT code, r²SCAN+rVV10 single point with density of states (78 atoms, 48 k-points, 280-point k-mesh for the density of states): 9.3 min on 16 vCPUs (Intel Xeon)."]}}